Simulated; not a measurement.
{"formula": "Na4ZnP6O18·6H2O", "space_group": "P-1", "property": "refractive index and optical absorption", "method": {"name": "r²SCAN by independent particles, moved to HSE06's gap, without excitons, local fields, phonons or spin–orbit coupling", "program": "dft", "known_error": "In our tests on 54 crystals with direct gaps over 1.2 eV, it missed the refractive index measured below the gap by 3% on average, while Abbe numbers were about a quarter too high, and absorption near the edge was often only half the measured."}, "notes": ["The onsets share the error of HSE06's gap. In our tests on 19 crystals other than halides to which it gave over 6 eV, HSE06 missed the measured gap, mostly an edge of absorption, by 0.65 eV on average, and was usually too narrow.", "The remaining notes are on the crystal's structure and ground state.", "The gap in r²SCAN is typically 20 to 30% too narrow, by our tests."], "structure": {"cell": {"a": 7.351, "b": 9.092, "c": 9.225, "alpha": 64.41, "beta": 74.64, "gamma": 71.93}, "sites": [["Na", "2i", 0.1475, 0.1571, 0.5933], ["Na", "2i", 0.3692, 0.7823, 0.4771], ["Zn", "1a", 0, 0, 0], ["H", "2i", 0.2583, 0.4712, 0.4968], ["H", "2i", 0.3221, 0.7908, 0.0862], ["H", "2i", 0.1947, 0.687, 1.0771], ["H", "2i", 0.2858, 0.4184, 0.3555], ["H", "2i", 0.3407, 0.8427, 0.7938], ["H", "2i", 0.5204, 0.8911, 0.6707], ["P", "2i", 0.0418, 0.5664, 0.743], ["P", "2i", 0.1486, 0.1256, 0.2136], ["P", "2i", 0.3131, 0.2413, 0.8708], ["O", "2i", 0.014, 0.7038, 0.8188], ["O", "2i", 0.0594, 0.0033, 0.2046], ["O", "2i", 0.1141, 0.6409, 0.5647], ["O", "2i", 0.1348, 0.5018, 0.2031], ["O", "2i", 0.1791, 0.1649, 0.8424], ["O", "2i", 0.2184, 0.4361, 0.8333], ["O", "2i", 0.2312, 0.0769, 0.3631], ["O", "2i", 0.2372, 0.7937, 0.0181], ["O", "2i", 0.3167, 0.1741, 0.0626], ["O", "2i", 0.3256, 0.3781, 0.462], ["O", "2i", 0.3871, 0.8879, 0.6773], ["O", "2i", 0.4829, 0.7772, 0.2104]], "relaxed_in": "r²SCAN", "starting_structure": "a measured one from the Crystallography Open Database"}, "values": {"refractive_index_at_long_wavelengths": 1.5, "electronic_permittivity": 2.24, "refractive_index_at_589_nm": 1.5, "refractive_index_at_589_nm_by_polarisation": {"at 36° from b": 1.49, "nearly perpendicular to the ab plane": 1.5, "at 20° from a": 1.52}, "birefringence_at_long_wavelengths": 0.032, "birefringence_at_589_nm": 0.033, "abbe_number": 83, "onset_of_direct_absorption_at_1_per_μm_eV": 7.83, "onset_above_band_gap_eV": 0.68, "onset_of_direct_absorption_at_10_per_μm_eV": 8.94, "direct_absorption_at_589_nm_per_μm": 0, "efficiency_of_an_ideal_solar_cell_0.5_μm_thick_by_direct_absorption_percent": 0.0}, "ground_state": {"method": "r²SCAN", "program": "dft", "energy_above_hull_meV_per_atom": 24, "magnetic_order": "none"}, "notes_on_the_results": {"notes": ["Every transition is moved up by 1.28 eV, which makes the least direct gap 7.15 eV, as in HSE06. That is also its band gap.", "The transition across r²SCAN's least direct gap, at Γ, is forbidden or nearly so: its Kane energy 2|p|²/m is under 0.01 eV. The first transition at that point whose mean Kane energy is 1 eV or more lies 1.22 eV higher.", "Direct absorption that is under 1 per μm, but can still matter in a thick piece, begins at the least direct gap of 7.15 eV.", "Some polarisation reaches 1 per μm at 7.69 eV, and at 8.08 eV all of them do, a spread of 0.40 eV. The first polarisation lies at 36° from a and the last at 21° from c, 72° apart.", "Up to 14 eV, the mean ε₂, smoothed by 0.1 eV, has a peak of 2.6 at 11.7 eV."]}, "run_times": {"this_property": ["HSE06 single point with band energies (47 atoms, 12 k-points, bands at 6 k-points): 29 s on 16 vCPUs (AMD EPYC).", "r²SCAN single point with independent-particle optics (47 atoms, 36 k-points, 246 bands, k·p interpolation between the k-points): 49 s on 16 vCPUs (AMD EPYC).", "r²SCAN single point with independent-particle optics (47 atoms, 36 k-points, 1 k-point for the optics, 86 empty bands): 24 s on 16 vCPUs (AMD EPYC).", "Together these used 27 vCPU-minutes."]}}